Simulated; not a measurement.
{"formula": "Ba2UO2(PO4)2", "space_group": "P-1", "property": "phonon spectrum", "method": {"name": "harmonic phonons by finite displacements in r²SCAN", "program": "The DFT code for the forces and phonopy 4.13 for the interpolation, with our own scripts for the force constants and sums", "known_error": "In our tests of r²SCAN on insulators without moments, the highest optical frequency at Γ, without any longitudinal shift, was typically 1.3% from the measured one (91 crystals) and the entropy at 298 K 1.2% (62), with nine in ten within about 6 and 4%, but one soft polar mode was 30% too low."}, "notes": ["The force constants are from frozen waves at 8 distinct wavevectors, on a superlattice that is at least 13 Å across.", "The LO–TO splitting is from Born charges and ε∞ found by perturbation theory with r²SCAN.", "The optical frequencies at Γ are without the shift of the longitudinal modes.", "The sums over the modes are given whether or not the crystal survives to each temperature, and leave out anharmonicity and thermal expansion.", "An instability between the calculated wavevectors could be missed, as could a weak one to a uniform strain.", "The Debye temperature is that of a Debye spectrum with the same mean frequency, and can lie far from the usual one, which rests on the sound waves.", "The dispersion's lines are in the reciprocal axes of the conventional cell, and run from Γ up to the wave that doubles the primitive cell. A point with * is interpolated, which is least sure for the lowest branches, and can make a real mode imaginary. At ζ = 0 the longitudinal modes have their shift for that direction.", "Wavevectors q are in the reciprocal axes of the conventional cell.", "The vibrations are calculated without spin–orbit coupling, which can shift them with such heavy atoms.", "The remaining notes are on the crystal's structure and ground state.", "Where empty 5f levels set the gap, that in r²SCAN can be far narrower than a hybrid functional's, and we haven't tested it against measurement.", "With spin–orbit coupling a gap in r²SCAN is usually too narrow, so it needn't be nearer the real one than the gap without."], "values": {"has_imaginary_modes": false, "highest_frequency_cm-1": 1165, "optical_frequencies_at_gamma_cm-1": [45, 62, 62, 68, 75, 78, 79, 85, 88, 91, 91, 94, 96, 104, 109, 111, 112, 134, 140, 141, 148, 149, 154, 162, 167, 176, 182, 184, 186, 193, 201, 203, 204, 207, 217, 222, 224, 225, 234, 251, 260, 262, 275, 280, 288, 300, 306, 394, 406, 411, 418, 422, 429, 451, 464, 531, 533, 546, 551, 554, 560, 567, 568, 589, 594, 596, 605, 781, 790, 863, 875, 905, 906, 913, 931, 947, 951, 965, 998, 1006, 1014, 1038, 1055, 1114, 1118, 1131, 1136], "highest_longitudinal_frequency_at_gamma_cm-1": 1165, "frequencies_at_zone_boundary_cm-1": {"q = (0, 1/2, 1/2)": [23, 27, 52, 55, 61, 62, 68, 71, 73, 78, 79, 83, 90, 93, 97, 98, 105, 108, 111, 117, 132, 144, 147, 148, 148, 152, 153, 170, 176, 183, 189, 190, 196, 200, 204, 208, 212, 214, 222, 228, 236, 236, 247, 252, 268, 279, 282, 288, 302, 305, 394, 408, 420, 421, 425, 427, 449, 466, 534, 542, 542, 549, 555, 561, 569, 569, 588, 594, 594, 608, 788, 788, 862, 878, 905, 911, 912, 932, 951, 952, 966, 1002, 1006, 1023, 1055, 1063, 1117, 1118, 1136, 1149], "q = (0, 1/2, 0)": [35, 42, 45, 46, 52, 55, 66, 73, 76, 83, 85, 86, 88, 89, 92, 96, 106, 111, 116, 125, 128, 133, 141, 149, 153, 158, 162, 165, 178, 180, 181, 191, 196, 201, 207, 212, 214, 219, 221, 224, 230, 234, 247, 263, 267, 277, 283, 287, 307, 313, 398, 408, 412, 420, 425, 430, 450, 463, 536, 540, 545, 548, 554, 564, 568, 570, 588, 593, 598, 606, 787, 787, 867, 873, 905, 907, 930, 943, 947, 961, 987, 992, 1004, 1013, 1059, 1063, 1116, 1118, 1131, 1140], "q = (0, 0, 1/2)": [37, 41, 45, 47, 57, 66, 71, 71, 75, 80, 84, 84, 86, 89, 94, 97, 103, 104, 113, 123, 124, 135, 139, 145, 155, 161, 166, 171, 177, 183, 191, 193, 198, 198, 206, 208, 210, 214, 222, 223, 236, 246, 250, 257, 262, 277, 285, 290, 314, 316, 395, 406, 412, 419, 422, 431, 452, 462, 531, 533, 546, 552, 554, 567, 568, 572, 590, 591, 599, 606, 784, 787, 866, 873, 907, 913, 919, 932, 951, 962, 989, 994, 1004, 1014, 1049, 1064, 1114, 1126, 1139, 1141], "q = (1/2, 0, 1/2)": [40, 46, 51, 57, 62, 64, 70, 72, 75, 77, 80, 80, 85, 89, 100, 105, 109, 114, 118, 119, 130, 139, 139, 145, 147, 160, 165, 166, 172, 176, 183, 189, 196, 203, 205, 208, 212, 221, 224, 230, 232, 232, 240, 256, 267, 277, 280, 289, 308, 314, 402, 405, 411, 417, 420, 432, 451, 466, 539, 539, 542, 548, 555, 564, 569, 570, 591, 592, 602, 606, 786, 787, 864, 873, 905, 907, 920, 935, 947, 959, 981, 981, 1000, 1016, 1045, 1056, 1125, 1126, 1138, 1155], "q = (1/2, 0, 0)": [44, 45, 49, 56, 62, 64, 64, 67, 75, 76, 79, 85, 87, 88, 96, 106, 111, 117, 121, 124, 127, 138, 139, 143, 152, 154, 161, 169, 176, 182, 186, 189, 193, 198, 202, 203, 212, 215, 219, 234, 238, 240, 245, 247, 272, 280, 285, 293, 306, 307, 397, 406, 409, 418, 422, 426, 453, 466, 538, 542, 543, 551, 553, 562, 568, 569, 590, 593, 605, 607, 780, 795, 863, 875, 902, 909, 911, 932, 950, 951, 964, 1001, 1001, 1031, 1044, 1053, 1122, 1131, 1144, 1144], "q = (1/2, 1/2, 1/2)": [46, 48, 51, 54, 59, 62, 67, 68, 71, 74, 79, 80, 86, 86, 97, 103, 109, 113, 116, 119, 135, 136, 141, 150, 152, 163, 169, 170, 177, 179, 185, 188, 191, 196, 204, 206, 214, 214, 216, 223, 231, 242, 247, 252, 272, 274, 285, 287, 305, 306, 401, 405, 409, 420, 421, 428, 457, 467, 531, 535, 545, 550, 558, 562, 569, 570, 590, 592, 599, 607, 786, 798, 862, 876, 902, 907, 916, 929, 951, 952, 965, 998, 998, 1023, 1040, 1056, 1121, 1129, 1144, 1152], "q = (1/2, 1/2, 0)": [51, 55, 55, 58, 59, 61, 71, 74, 76, 77, 79, 87, 88, 93, 97, 106, 107, 108, 114, 120, 125, 137, 138, 145, 147, 161, 165, 169, 178, 180, 183, 191, 198, 198, 201, 206, 209, 219, 221, 233, 234, 239, 245, 253, 262, 275, 282, 289, 306, 314, 398, 407, 411, 419, 420, 432, 454, 465, 533, 533, 546, 551, 552, 565, 568, 571, 590, 593, 599, 608, 787, 789, 867, 872, 906, 913, 920, 930, 948, 960, 978, 983, 998, 1029, 1034, 1062, 1119, 1136, 1140, 1143]}, "dispersion_cm-1": {"(ζ, 0, 0)": {"ζ = 0": [0, 0, 0, 45, 62, 63, 68, 75, 78, 79, 87, 88, 91, 92, 94, 96, 107, 109, 111, 115, 134, 140, 141, 148, 153, 157, 162, 168, 178, 182, 186, 187, 197, 201, 203, 205, 212, 217, 222, 224, 235, 246, 251, 262, 273, 275, 288, 294, 302, 306, 395, 406, 411, 418, 422, 430, 451, 464, 533, 543, 546, 551, 554, 560, 567, 570, 589, 596, 605, 607, 781, 790, 867, 875, 905, 907, 913, 933, 947, 951, 965, 998, 1012, 1015, 1054, 1055, 1114, 1121, 1136, 1158], "ζ = 1/4*": [23, 29, 46, 50, 59, 63, 70, 71, 74, 78, 80, 86, 88, 90, 92, 105, 107, 111, 115, 122, 131, 139, 143, 144, 153, 154, 163, 168, 178, 181, 184, 192, 193, 201, 202, 206, 209, 217, 219, 230, 236, 243, 248, 254, 273, 277, 286, 293, 305, 307, 396, 406, 410, 418, 423, 427, 452, 465, 534, 543, 544, 552, 553, 561, 568, 569, 589, 595, 605, 607, 780, 793, 865, 875, 903, 908, 912, 933, 948, 951, 964, 998, 1010, 1024, 1048, 1054, 1118, 1127, 1138, 1153], "ζ = 1/2": [44, 45, 49, 56, 62, 64, 64, 67, 75, 76, 79, 85, 87, 88, 96, 106, 111, 117, 121, 124, 127, 138, 139, 143, 152, 154, 161, 169, 176, 182, 186, 189, 193, 198, 202, 203, 212, 215, 219, 234, 238, 240, 245, 247, 272, 280, 285, 293, 306, 307, 397, 406, 409, 418, 422, 426, 453, 466, 538, 542, 543, 551, 553, 562, 568, 569, 590, 593, 605, 607, 780, 795, 863, 875, 902, 909, 911, 932, 950, 951, 964, 1001, 1001, 1031, 1044, 1053, 1122, 1131, 1144, 1144]}, "(0, ζ, 0)": {"ζ = 0": [0, 0, 0, 45, 62, 63, 68, 75, 78, 79, 88, 90, 91, 92, 94, 99, 104, 109, 111, 112, 134, 140, 143, 148, 149, 155, 162, 167, 177, 182, 186, 187, 194, 201, 203, 207, 211, 217, 222, 224, 235, 242, 251, 261, 275, 275, 285, 288, 306, 319, 398, 406, 411, 421, 422, 430, 451, 464, 532, 541, 546, 551, 554, 563, 567, 570, 590, 594, 596, 605, 781, 790, 865, 875, 905, 913, 927, 942, 951, 965, 975, 998, 1007, 1015, 1055, 1065, 1114, 1119, 1135, 1136], "ζ = 1/4*": [21, 25, 40, 43, 55, 60, 67, 74, 78, 81, 82, 86, 90, 92, 95, 97, 105, 110, 116, 117, 130, 138, 143, 146, 152, 156, 161, 171, 176, 179, 183, 191, 196, 199, 203, 208, 213, 217, 222, 226, 233, 238, 250, 261, 271, 275, 285, 288, 307, 316, 398, 408, 412, 417, 427, 429, 450, 464, 534, 541, 545, 549, 554, 563, 568, 569, 589, 593, 597, 606, 783, 789, 866, 874, 905, 910, 928, 943, 950, 962, 981, 997, 1005, 1013, 1057, 1064, 1115, 1118, 1132, 1139], "ζ = 1/2": [35, 42, 45, 46, 52, 55, 66, 73, 76, 83, 85, 86, 88, 89, 92, 96, 106, 111, 116, 125, 128, 133, 141, 149, 153, 158, 162, 165, 178, 180, 181, 191, 196, 201, 207, 212, 214, 219, 221, 224, 230, 234, 247, 263, 267, 277, 283, 287, 307, 313, 398, 408, 412, 420, 425, 430, 450, 463, 536, 540, 545, 548, 554, 564, 568, 570, 588, 593, 598, 606, 787, 787, 867, 873, 905, 907, 930, 943, 947, 961, 987, 992, 1004, 1013, 1059, 1063, 1116, 1118, 1131, 1140]}, "(0, 0, ζ)": {"ζ = 0": [0, 0, 0, 45, 62, 65, 68, 75, 78, 79, 87, 88, 91, 93, 94, 97, 104, 109, 111, 112, 134, 140, 142, 148, 154, 157, 162, 170, 178, 182, 185, 186, 193, 201, 203, 206, 215, 217, 224, 225, 235, 244, 251, 261, 275, 277, 283, 288, 306, 320, 394, 406, 411, 420, 422, 431, 451, 464, 531, 533, 546, 551, 554, 567, 569, 571, 593, 595, 596, 605, 781, 790, 866, 875, 905, 913, 919, 932, 951, 965, 978, 998, 1008, 1020, 1050, 1055, 1114, 1126, 1136, 1143], "ζ = 1/4*": [20, 24, 38, 46, 60, 64, 68, 73, 78, 80, 85, 88, 89, 90, 94, 97, 103, 109, 112, 116, 129, 136, 142, 145, 154, 160, 164, 171, 179, 182, 187, 193, 194, 200, 201, 209, 214, 215, 222, 226, 235, 246, 249, 258, 268, 277, 284, 289, 309, 319, 394, 406, 412, 419, 423, 430, 452, 463, 531, 533, 546, 551, 554, 566, 569, 571, 591, 593, 598, 605, 782, 789, 866, 874, 906, 913, 919, 932, 951, 964, 982, 997, 1006, 1016, 1049, 1060, 1114, 1126, 1137, 1143], "ζ = 1/2": [37, 41, 45, 47, 57, 66, 71, 71, 75, 80, 84, 84, 86, 89, 94, 97, 103, 104, 113, 123, 124, 135, 139, 145, 155, 161, 166, 171, 177, 183, 191, 193, 198, 198, 206, 208, 210, 214, 222, 223, 236, 246, 250, 257, 262, 277, 285, 290, 314, 316, 395, 406, 412, 419, 422, 431, 452, 462, 531, 533, 546, 552, 554, 567, 568, 572, 590, 591, 599, 606, 784, 787, 866, 873, 907, 913, 919, 932, 951, 962, 989, 994, 1004, 1014, 1049, 1064, 1114, 1126, 1139, 1141]}}, "density_of_states": {"bin_width_cm-1": 100, "percent_of_modes": [17, 20, 16, 3, 8, 12, 2, 2, 2, 9, 4, 4]}, "mean_frequency_cm-1": 418, "mean_frequency_by_element_cm-1": {"Ba": 92, "U": 146, "P": 632, "O": 468}, "debye_temperature_of_the_mean_frequency_K": 802, "widest_gap_cm-1": 170, "branch_groups": [{"branches": 50, "range_cm-1": [0, 334], "kinetic_energy_percent": {"O": 57, "Ba": 24, "U": 11}}, {"branches": 6, "range_cm-1": [394, 432], "kinetic_energy_percent": {"O": 99}}, {"branches": 2, "range_cm-1": [449, 468], "kinetic_energy_percent": {"O": 98}}, {"branches": 8, "range_cm-1": [531, 572], "kinetic_energy_percent": {"O": 76, "P": 23}}, {"branches": 4, "range_cm-1": [587, 610], "kinetic_energy_percent": {"O": 77, "P": 23}}, {"branches": 2, "range_cm-1": [780, 798], "kinetic_energy_percent": {"O": 97}}, {"branches": 2, "range_cm-1": [862, 880], "kinetic_energy_percent": {"O": 87, "U": 12}}, {"branches": 12, "range_cm-1": [902, 1071], "kinetic_energy_percent": {"O": 73, "P": 27}}, {"branches": 4, "range_cm-1": [1114, 1165], "kinetic_energy_percent": {"O": 56, "P": 44}}], "zero_point_energy_meV_per_atom": 77.8, "vibrational_free_energy_meV_per_atom": {"50 K": 77, "100 K": 75, "200 K": 62, "298 K": 43, "600 K": -50, "1000 K": -227}, "vibrational_entropy_J_per_K_mol_atoms": {"50 K": 2.7, "100 K": 7.5, "200 K": 15.8, "298 K": 22.2, "600 K": 36.2, "1000 K": 48.0}, "isochoric_heat_capacity_J_per_K_mol_atoms": {"50 K": 4.7, "100 K": 9.4, "200 K": 14.6, "298 K": 17.7, "600 K": 22.1, "1000 K": 23.8}, "isochoric_specific_heat_at_298_K_J_per_g_K": 0.361, "mean_on_site_force_constant_N_per_m": {"Ba": 85, "U": 730, "P": 995, "O": 301}, "rms_displacement_along_one_axis_at_298_K_Å": {"Ba": 0.106, "U": 0.087, "P": 0.09, "O": 0.119}, "rms_displacement_along_one_axis_at_0_K_Å": {"Ba": 0.04, "U": 0.03, "P": 0.043, "O": 0.064}, "rms_displacement_by_axis_at_298_K_Å": {"Ba": {"a": 0.093, "b": 0.102, "c": 0.116}, "U": {"a": 0.082, "b": 0.09, "c": 0.089}, "P": {"a": 0.088, "b": 0.093, "c": 0.089}, "O": {"a": 0.114, "b": 0.12, "c": 0.119}}}, "structure": {"cell": {"a": 6.755, "b": 8.674, "c": 9.163, "alpha": 105.51, "beta": 94.42, "gamma": 110.27}, "sites": [["Ba", "2i", 0.15, 0.0455, 0.2609], ["Ba", "2i", 0.1844, 0.5803, 0.8066], ["U", "2i", 0.4974, 0.7462, 0.2876], ["P", "2i", 0.2089, 0.821, 0.5298], ["P", "2i", 0.2258, 0.3086, 0.0364], ["O", "2i", 0.0019, 0.8086, 0.9617], ["O", "2i", 0.0572, 0.7212, 0.6154], ["O", "2i", 0.1426, 0.7391, 0.3517], ["O", "2i", 0.2071, 0.008, 0.5735], ["O", "2i", 0.2471, 0.5017, 0.1016], ["O", "2i", 0.2546, 0.2855, 0.8656], ["O", "2i", 0.3934, 0.2733, 0.1268], ["O", "2i", 0.4421, 0.834, 0.5619], ["O", "2i", 0.4133, 0.388, 0.6269], ["O", "2i", 0.4298, 0.8676, 0.1735]], "relaxed_in": "r²SCAN", "starting_structure": "a measured one from the Crystallography Open Database"}, "ground_state": {"method": "r²SCAN", "program": "dft", "energy_above_hull_meV_per_atom": 0, "magnetic_order": "none"}, "notes_on_the_results": {"notes": ["The zone's boundary is listed only where a wave doubles the cell. The softest mode there has 36% of its kinetic energy on Ba, 29% on U and 26% on O. O moves furthest."]}, "run_times": {"this_property": ["r²SCAN single point, 415 runs: from 17 s (30 atoms, 4×4×4 k-mesh) to 2.3 min (60 atoms, 32 k-points) on 16 vCPUs, summing to 7.1 h.", "r²SCAN DFPT permittivity and Born charges with their ground state (30 atoms, 36 k-points, 4×4×4 k-mesh for the field's response in a reduced basis): 6.9 min on 16 vCPUs (Intel Xeon).", "phonopy, phonon spectrum and thermal properties from given force constants (30 atoms): 14 s on 4 vCPUs (AMD EPYC).", "phonopy, phonon density of states from given force constants (30 atoms): 5 s on 4 vCPUs (AMD EPYC).", "phonopy, phonon dispersion from given force constants (30 atoms): 1 s on 4 vCPUs (AMD EPYC).", "Together these used 116 vCPU-hours."]}}